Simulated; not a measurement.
{"formula": "Cs5RbBi2", "space_group": "P-6m2", "property": "effective masses", "method": {"name": "r²SCAN+rVV10 without spin–orbit coupling or phonons, as the bare bands' conductivity masses, averaged over each edge's carriers at 300 K", "program": "The DFT code and BoltzTraP2 26.3.1", "known_error": "Our tests don't cover masses that fail their checks, or that are from a gap under 0.1 eV."}, "notes": ["Carrier masses, by BoltzTraP2 on the DFT code's bands in r²SCAN+rVV10 without spin–orbit coupling, whose gap is 0.10 eV. They are averaged over the carriers in all of a band edge's valleys at 300 K, with one relaxation time. The figures in these notes are only a guide, and aren't given as values.", "The remaining notes are on the crystal's structure and ground state.", "Without spin–orbit coupling, the gap in r²SCAN+rVV10 of a compound of Pb, Bi or Po can be far wider than the real one, as it is in PbTe and Bi₂Te₃."], "caution": "Some of these results are doubtful; see the notes after them.", "structure": {"cell": {"a": 6.565, "c": 11.833}, "sites": [["Cs", "1a", 0, 0, 0], ["Cs", "2h", "1/3", "2/3", 0.3336], ["Cs", "2i", "2/3", "1/3", 0.1651], ["Rb", "1b", 0, 0, 0.5], ["Bi", "1c", "1/3", "2/3", 0], ["Bi", "1f", "2/3", "1/3", 0.5]], "relaxed_in": "r²SCAN+rVV10", "starting_structure": "a calculated one from the Open Quantum Materials Database"}, "values": {"electron_mass_mₑ": null, "hole_mass_mₑ": null}, "ground_state": {"method": "r²SCAN+rVV10", "program": "dft", "energy_above_hull_meV_per_atom": 21, "magnetic_order": "none"}, "notes_on_the_results": {"notes": ["Electrons, whose edge lies at Γ: 0.19 mₑ in the ab plane and 0.14 along c, with a harmonic mean of 0.17. Their density-of-states mass, with all bands and valleys, is 0.16 mₑ. At the edge's own wavevector, the next band lies 1.88 eV higher. Among the states within 0.1 eV of the edge, that vertical distance falls to about 1.68 eV.", "Holes, whose edge lies at M: 2.18 mₑ in the ab plane and 3.47 along c, with a harmonic mean of 2.49. Their density-of-states mass, with all bands and valleys, is 5.01 mₑ. At the edge's own wavevector, the next band lies 0.29 eV lower. Among the states within 0.1 eV of the edge, that vertical distance falls to about 0.16 eV.", "With a gap under 0.1 eV the masses are unsure, since a slight error in the levels could close it, or change a light mass greatly.", "The remaining notes are on the crystal's structure and ground state.", "Spin–orbit coupling takes the ground state's density of states at the Fermi level from 0.00 to 0.21 per eV per atom."]}, "run_times": {"this_property": ["r²SCAN+rVV10 single point with band energies, 3 runs (8 atoms, 144 k-points): from 37 s (bands at 25 k-points) to 41 s (bands at 27 k-points) on 4 vCPUs (Intel Xeon), summing to 1.9 min.", "r²SCAN+rVV10 single point with band energies, 3 runs (8 atoms, 144 k-points): from 9 s (bands at 131 k-points) to 28 s (bands at 320 k-points) on 16 vCPUs (AMD EPYC), summing to 56 s.", "BoltzTraP2, band interpolation and Boltzmann transport (8 atoms, 6 bands, 167 irreducible k-points): 12 s on 4 vCPUs (AMD EPYC).", "Together these used 24 vCPU-minutes."]}}